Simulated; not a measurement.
{"material": "amorphous SiO₂/largely crystalline HfO₂ with an oxide layer of 50% C and 50% Y", "family": "dipole layers between amorphous silica and largely crystalline hafnia", "design": {"dopant": "Y", "codopant": "C", "share": 50}, "added_cations_1e14_per_cm2": {"C": 3.63, "Y": 3.63}, "method": "Learned potentials made this structure. NEP89 quenched the two films, and PET-MAD relaxed them, and then, with every mass set to 25 u, melted the middle of the stack at 5000 K, held it at 3200 K for 4.5 ps, cooled it to 1400 K in 9 ps and then to 100 K, and relaxed it. r²SCAN at 500 eV (PAW, Γ point, dipole correction) then relaxed it for up to 12 steps, towards 0.12 eV/Å. Atoms tagged 0 stayed where the potentials put them, and those tagged 2 moved as one body. The undoped stacks' and crystalline oxides' values were calculated beforehand in the DFT code, with the same PAW files. A threshold shift is the vacuum step of a blank, which is the same stack with a layer of HfO₂, less this stack's. In trials with C alone, no chain of bonds joined the silica to the hafnia in 12 of 16 cells. The shift of such a cell is that of two separate faces with the oxide between them, and not of a bonded gate stack. About half of the carbon was free CO₂.", "check_against_measurements": "This method missed its check: for six elements, differences between mean shifts were 0.32 V off, where 0.25 was allowed and predicting no change gives 0.44. That supports a large change's direction, and not its size. The other quantities are unchecked. No measured shift was compared for C. Measured with Y alone, in other stacks: −0.14 V for 0.1 nm of its oxide, and −0.22 V for 0.7 nm (Zheng et al., IEEE Transactions on Electron Devices, 2022).", "limits": "There is no silicon channel, gate metal or fixed charge, and the layer was put at the interface by hand. The potentials have no explicit long-range electrostatics. PET-MAD's energies favour large dipoles more than r²SCAN's do, so it probably exaggerates differences between layers. The slab's free faces can set its gap. The melt's height is fixed by an assumed volume for each oxide, which the added thickness mostly repeats.", "note": "This is one small glass. Its step scatters from glass to glass by 0.6 to 1.2 V, depending on the layer, so only the mean of many is a prediction. A state's shares are as the DFT code divides it among the atoms, and another division would give other shares.", "zero_of_the_shifts": "The blank only adds HfO₂ to HfO₂, which should shift nothing, yet its vacuum step lies 0.26 ± 0.05 V from that of the stack with no layer, for an unknown cause. So the zero of these shifts is unsure by about that much, and those from the blank were mostly more negative than the measured ones.", "threshold_shift_of_all_cells_V": {"mean": -0.481, "standard_error": 0.088, "cells": 124, "mean_from_the_stack_with_no_layer": -0.215}, "r2SCAN": {"vacuum_step_hafnia_less_silica_eV": -1.772, "slab_gap_eV": 4.233, "highest_filled_state_shares": {"Si": 0.0, "O": 0.94, "Hf": 0.05, "Y": 0.01, "C": 0.0}, "lowest_empty_state_shares": {"Si": 0.0, "O": 0.39, "Hf": 0.61, "Y": 0.0, "C": 0.0}, "threshold_shift_V": -0.023, "largest_force_left_eV_per_angstrom": 1.922, "dopants": {"C": {"effective_coordination_number": 2.48, "oxygen_bond_angstrom": 1.221, "share_of_its_oxygens_on_Si": 0.0, "share_of_its_oxygens_on_Hf": 0.3}, "Y": {"effective_coordination_number": 5.46, "oxygen_bond_angstrom": 2.291, "share_of_its_oxygens_on_Si": 0.25, "share_of_its_oxygens_on_Hf": 0.55}}, "Si_O_Si_bridges": 46, "oxygens_on_one_Si": 4, "O_O_bonds": 0}, "structure_from_the_learned_potentials": {"cell_angstrom": [10.5, 10.5, 30.0], "elements": "Si O O Si O O Si O O O O O O O O O O O Si Si O Si O O O O Si Si O O Si O O Si Si O Si O Si Si O O O O Si Si O O O O O O O Si Si O O O Si Si Si O O Si O O O Si O O O Si O O O O Hf O O O O Hf O O O O Hf O O O O O O Hf O Hf O O Hf O O O O Hf Hf Hf Hf Hf O Hf Hf Hf Hf O Hf Hf Hf O Hf O O O O Hf O Hf O O O O O O O O O O Hf O O Hf O Hf O O O O O Y Y O O O O O O C O Y O C O C O C Y O", "tags": "0010011010001101100100001001101110110010011110000110110111001001011101011112112111121122221212222122122211212111212211221112211122121222112221121111111111111111111111", "positions_angstrom": [[9.808, 4.388, 6.18], [6.827, 3.411, 7.973], [9.886, 6.82, 12.206], [0.954, 9.727, 6.627], [6.502, 7.398, 5.631], [4.902, 6.707, 10.028], [3.01, 4.523, 9.359], [2.878, 5.903, 8.536], [8.632, 7.676, 9.952], [0.759, 0.532, 5.641], [5.803, 4.938, 6.183], [9.678, 7.114, 7.635], [5.288, 5.767, 12.401], [4.031, 1.51, 11.658], [9.866, 4.404, 7.794], [3.061, 8.389, 9.336], [9.369, 1.506, 12.26], [4.779, 7.23, 7.468], [6.358, 0.833, 6.615], [8.569, 0.287, 11.46], [8.28, 4.0, 5.785], [10.03, 7.358, 6.072], [0.396, 3.266, 5.687], [7.738, 0.859, 7.514], [6.226, 4.213, 10.456], [0.888, 8.255, 5.946], [6.811, 3.658, 6.377], [9.773, 8.011, 11.09], [5.097, 9.853, 10.8], [4.859, 0.7, 7.331], [10.496, 4.053, 9.24], [3.146, 7.494, 11.802], [6.395, 3.406, 13.024], [3.263, 0.778, 7.765], [5.806, 3.281, 9.23], [3.218, 4.927, 10.94], [3.914, 7.117, 8.811], [10.159, 9.804, 7.649], [4.654, 0.797, 10.302], [6.037, 6.415, 6.826], [4.265, 3.652, 8.792], [10.225, 4.032, 12.476], [5.84, 1.736, 9.728], [1.596, 3.823, 9.127], [4.125, 6.225, 11.378], [0.844, 1.93, 6.492], [7.196, 6.24, 7.985], [6.655, 10.052, 5.634], [10.175, 5.834, 5.505], [1.438, 1.97, 12.141], [9.97, 5.269, 10.186], [2.39, 1.992, 7.055], [0.769, 8.116, 10.487], [2.619, 0.859, 12.244], [7.415, 8.677, 6.028], [9.283, 9.364, 11.827], [10.134, 2.764, 10.183], [3.335, 0.892, 9.344], [9.21, 0.554, 8.161], [8.287, 7.394, 8.403], [10.483, 2.574, 11.759], [6.299, 2.237, 5.77], [8.869, 8.301, 5.384], [2.308, 8.528, 10.776], [10.222, 1.77, 7.692], [7.916, 5.272, 12.028], [7.206, 0.396, 12.39], [6.434, 4.623, 12.014], [7.6, 8.695, 7.67], [8.829, 0.419, 9.804], [2.43, 9.941, 7.295], [9.491, 5.317, 11.749], [7.973, 5.521, 18.904], [1.651, 0.497, 18.803], [4.46, 8.177, 18.921], [6.316, 8.972, 24.605], [6.418, 4.189, 19.386], [1.069, 8.429, 18.964], [2.818, 8.975, 24.607], [9.79, 5.332, 20.904], [9.792, 7.933, 20.712], [7.908, 1.437, 20.489], [0.572, 2.891, 19.216], [4.563, 6.569, 22.602], [8.068, 8.244, 18.853], [9.962, 10.439, 17.403], [4.561, 2.572, 24.179], [9.814, 6.533, 24.564], [1.065, 9.294, 22.794], [2.815, 3.72, 24.616], [1.732, 6.052, 16.088], [6.312, 1.279, 24.55], [0.978, 5.581, 18.858], [2.815, 10.409, 23.073], [1.057, 1.324, 22.594], [6.317, 10.41, 23.077], [4.561, 1.319, 22.593], [2.957, 2.687, 20.457], [9.816, 10.413, 23.08], [9.816, 8.977, 24.611], [7.802, 0.225, 18.973], [4.566, 9.292, 22.788], [8.065, 1.323, 22.597], [4.566, 7.826, 24.183], [1.292, 1.499, 20.468], [9.76, 4.471, 19.045], [1.062, 2.571, 24.184], [4.513, 6.752, 20.457], [6.31, 3.72, 24.606], [9.678, 9.488, 19.018], [8.062, 6.89, 20.464], [1.057, 6.879, 20.459], [8.068, 7.826, 24.184], [6.342, 5.414, 20.981], [6.313, 5.16, 23.082], [2.814, 5.161, 23.089], [6.285, 9.298, 19.097], [6.293, 7.913, 20.638], [1.066, 7.828, 24.188], [9.813, 1.281, 24.554], [8.285, 3.034, 19.348], [2.896, 0.14, 20.968], [4.56, 0.274, 18.87], [9.815, 5.163, 23.09], [8.068, 6.572, 22.601], [2.854, 9.354, 19.322], [9.856, 0.449, 20.701], [6.231, 0.13, 20.923], [8.066, 4.046, 22.796], [8.069, 9.294, 22.791], [2.793, 5.457, 20.881], [2.815, 6.532, 24.56], [9.482, 2.28, 15.446], [2.811, 1.278, 24.544], [1.064, 4.047, 22.802], [6.318, 6.53, 24.554], [4.465, 1.503, 17.058], [5.405, 9.049, 14.906], [4.56, 4.043, 22.791], [8.063, 2.574, 24.183], [9.812, 3.722, 24.616], [4.642, 1.565, 20.464], [4.722, 5.345, 18.975], [1.061, 6.574, 22.606], [10.156, 7.019, 16.459], [5.099, 2.755, 18.586], [2.793, 7.964, 20.797], [7.388, 2.133, 14.289], [2.814, 4.198, 18.877], [1.196, 0.313, 15.25], [3.185, 0.298, 13.623], [9.892, 3.793, 16.99], [6.266, 2.725, 20.837], [4.05, 10.013, 16.406], [2.776, 2.536, 17.085], [9.072, 3.347, 16.068], [2.197, 10.022, 11.38], [5.177, 10.093, 12.948], [1.566, 8.658, 14.496], [0.694, 6.54, 16.272], [5.761, 1.667, 15.605], [5.186, 9.424, 16.097], [6.091, 9.297, 16.994], [1.451, 9.75, 14.839], [0.634, 1.661, 17.107], [7.964, 3.853, 15.808]]}, "structure_after_r2SCAN": {"cell_angstrom": [10.5, 10.5, 30.0], "elements": "Si O O Si O O Si O O O O O O O O O O O Si Si O Si O O O O Si Si O O Si O O Si Si O Si O Si Si O O O O Si Si O O O O O O O Si Si O O O Si Si Si O O Si O O O Si O O O Si O O O O Hf O O O O Hf O O O O Hf O O O O O O Hf O Hf O O Hf O O O O Hf Hf Hf Hf Hf O Hf Hf Hf Hf O Hf Hf Hf O Hf O O O O Hf O Hf O O O O O O O O O O Hf O O Hf O Hf O O O O O Y Y O O O O O O C O Y O C O C O C Y O", "tags": "0010011010001101100100001001101110110010011110000110110111001001011101011112112111121122221212222122122211212111212211221112211122121222112221121111111111111111111111", "positions_angstrom": [[9.808, 4.388, 6.18], [6.827, 3.411, 7.973], [9.907, 6.737, 12.187], [0.954, 9.727, 6.627], [6.502, 7.398, 5.631], [4.895, 6.652, 10.026], [3.004, 4.515, 9.338], [2.878, 5.903, 8.536], [8.658, 7.632, 9.953], [0.759, 0.532, 5.641], [5.803, 4.938, 6.183], [9.678, 7.114, 7.635], [5.28, 5.623, 12.404], [3.925, 1.513, 11.704], [9.866, 4.404, 7.794], [3.099, 8.4, 9.36], [9.312, 1.439, 12.149], [4.779, 7.23, 7.468], [6.358, 0.833, 6.615], [8.62, 0.141, 11.359], [8.28, 4.0, 5.785], [10.03, 7.358, 6.072], [0.396, 3.266, 5.687], [7.738, 0.859, 7.514], [6.287, 4.182, 10.445], [0.888, 8.255, 5.946], [6.811, 3.658, 6.377], [9.84, 7.91, 11.059], [5.01, 9.872, 10.836], [4.859, 0.7, 7.331], [10.507, 4.007, 9.225], [3.165, 7.399, 11.806], [6.475, 3.249, 12.972], [3.263, 0.778, 7.765], [5.8, 3.266, 9.231], [3.212, 4.868, 10.928], [3.914, 7.117, 8.811], [10.159, 9.804, 7.649], [4.571, 0.818, 10.36], [6.037, 6.415, 6.826], [4.265, 3.652, 8.792], [10.214, 3.93, 12.49], [5.776, 1.738, 9.777], [1.6, 3.81, 9.085], [4.148, 6.14, 11.383], [0.844, 1.93, 6.492], [7.196, 6.24, 7.985], [6.655, 10.052, 5.634], [10.175, 5.834, 5.505], [1.376, 1.831, 12.265], [9.93, 5.17, 10.204], [2.39, 1.992, 7.055], [0.837, 8.02, 10.477], [2.619, 0.772, 12.38], [7.415, 8.677, 6.028], [9.436, 9.302, 11.769], [10.216, 2.691, 10.172], [3.296, 0.886, 9.349], [9.21, 0.554, 8.161], [8.287, 7.394, 8.403], [10.5, 2.489, 11.75], [6.299, 2.237, 5.77], [8.869, 8.301, 5.384], [2.357, 8.474, 10.811], [10.222, 1.77, 7.692], [7.923, 5.205, 12.09], [7.246, 0.164, 12.214], [6.455, 4.523, 12.027], [7.6, 8.695, 7.67], [8.851, 0.355, 9.757], [2.43, 9.941, 7.295], [9.482, 5.236, 11.771], [8.816, 4.563, 18.149], [2.682, -0.355, 17.871], [5.305, 7.197, 18.147], [7.143, 7.994, 23.813], [7.23, 3.22, 18.508], [1.875, 7.518, 18.202], [3.644, 7.997, 23.815], [10.61, 4.394, 20.173], [10.592, 6.979, 19.917], [8.73, 0.46, 19.703], [1.357, 1.904, 18.437], [5.389, 5.592, 21.81], [8.84, 7.26, 18.052], [10.883, 9.474, 16.711], [5.388, 1.594, 23.387], [10.641, 5.556, 23.772], [1.891, 8.316, 22.002], [3.641, 2.742, 23.824], [2.752, 4.863, 15.479], [7.139, 0.301, 23.758], [1.778, 4.644, 18.114], [3.642, 9.431, 22.281], [1.883, 0.346, 21.802], [7.143, 9.432, 22.285], [5.387, 0.341, 21.801], [3.753, 1.725, 19.699], [10.642, 9.436, 22.288], [10.643, 7.999, 23.819], [8.624, -0.744, 18.18], [5.392, 8.314, 21.996], [8.892, 0.345, 21.805], [5.393, 6.848, 23.391], [2.138, 0.491, 19.612], [10.581, 3.505, 18.365], [1.889, 1.594, 23.392], [5.338, 5.783, 19.676], [7.136, 2.742, 23.814], [10.446, 8.486, 18.272], [8.85, 5.915, 19.686], [1.887, 5.952, 19.691], [8.894, 6.848, 23.392], [7.173, 4.423, 20.166], [7.139, 4.182, 22.29], [3.64, 4.183, 22.297], [7.084, 8.339, 18.337], [7.104, 6.961, 19.889], [1.892, 6.85, 23.396], [10.639, 0.303, 23.762], [9.121, 2.07, 18.624], [3.695, -0.862, 20.158], [5.424, -0.673, 18.168], [10.641, 4.186, 22.298], [8.894, 5.594, 21.809], [3.698, 8.388, 18.447], [10.696, -0.536, 19.892], [7.067, -0.831, 20.15], [8.892, 3.068, 22.004], [8.895, 8.317, 21.999], [3.614, 4.504, 20.11], [3.642, 5.555, 23.768], [9.63, 1.386, 15.017], [3.637, 0.3, 23.752], [1.89, 3.069, 22.01], [7.144, 5.552, 23.762], [4.861, 0.529, 16.43], [5.709, 8.133, 14.26], [5.387, 3.065, 21.999], [8.889, 1.596, 23.391], [10.639, 2.745, 23.824], [5.445, 0.617, 19.714], [5.54, 4.403, 18.189], [1.887, 5.597, 21.814], [11.082, 5.703, 15.585], [5.764, 1.822, 17.755], [3.626, 7.006, 19.968], [7.587, 1.757, 13.879], [3.613, 3.272, 18.106], [0.633, -0.607, 14.156], [3.197, 0.261, 13.789], [10.501, 2.914, 16.321], [7.066, 1.759, 19.968], [4.502, 8.929, 15.965], [3.356, 1.791, 16.336], [9.433, 2.426, 15.742], [2.222, 9.925, 11.507], [5.21, 9.854, 12.991], [1.395, 7.759, 13.846], [1.67, 5.297, 15.54], [5.999, 0.658, 14.843], [5.663, 8.434, 15.486], [6.708, 8.362, 16.23], [1.022, 8.82, 14.028], [1.327, 0.758, 16.218], [8.271, 2.92, 15.837]]}, "run_times": ["melt and quench of 2 cells with the learned potential PET-MAD, 64 runs (166 atoms): 2,106 to 6,745 s each on 4 vCPUs (AMD EPYC, Intel Xeon).", "r²SCAN relaxation, 125 runs (166 atoms): 161 to 999 s each on 16 vCPUs (AMD EPYC, Intel Xeon).", "HSE06 single point, 4 runs (166 atoms): 435 to 1,223 s each on 16 vCPUs (AMD EPYC, Intel Xeon)."]}